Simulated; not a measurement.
{"formula": "EuTa2O6", "space_group": "P4/mmm", "property": "Mössbauer parameters", "of": {"nucleus": "151Eu"}, "method": {"name": "r²SCAN", "program": "dft", "known_error": "In our tests its isomer shifts missed 26 measured ones by 1.3 mm/s on average, of a range of 14."}, "notes": ["The parameters are for atoms at rest. Velocities are for the γ ray of 21.54 keV. The coupling is eQVzz, for the ground level's tabulated quadrupole moment Q of +903 mb (Stone, IAEA, INDC(NDS)-0833, 2021).", "The isomer shift is against EuF₃, from the density at the nucleus by a straight line that is fitted to the measured shifts of 26 sites. It spreads the shifts of Eu(II) about half as widely again as they are measured. For Eu(III) it has held only in oxides and a fluoride. Beside Cl and Br, r²SCAN left that ion partly divalent, and its shift 4 mm/s too low. We haven't compared this nucleus's calculated couplings with measured ones.", "Spin–orbit coupling is left out, which can move the gradients at and beside Eu and Ta. In our tests it moved some heavy elements' by next to nothing, and Bi's in Bi₂Se₃ by over half.", "The gradients are those of the magnetic state, whose order, uneven filling of the orbitals or slight distortion can give a site a gradient or an asymmetry that the structure's symmetry forbids.", "In a metal, Eu that is really trivalent or of intermediate valence can come out too nearly divalent, with a shift that is several mm/s too low.", "The remaining notes are on the crystal's structure and ground state.", "A real form can lie above another if it is made at high pressure or temperature. DFT can also misrank two forms, as r²SCAN puts rutile above anatase, and hcp Co above bcc.", "r²SCAN can make the volume of a compound of divalent Eu 5% too small.", "r²SCAN can choose the wrong magnetic order in a metal."], "caution": "Some of these results are doubtful; see the notes after them.", "structure": {"cell": {"a": 3.932, "c": 7.954}, "sites": [["Eu", "1a", 0, 0, 0], ["Ta", "2h", 0.5, 0.5, 0.2599], ["O", "1c", 0.5, 0.5, 0], ["O", "1d", 0.5, 0.5, 0.5], ["O", "4i", 0, 0.5, 0.2299]], "relaxed_in": "r²SCAN", "starting_structure": "a calculated one from the Materials Project"}, "values": {"sites": {"Eu": {"isomer_shift_mm_per_s": -11.9, "quadrupole_coupling_mm_per_s": -1.58, "Vzz_1e21_V_per_m2": -1.26, "asymmetry": 0, "Vzz_axis": "along c"}}}, "ground_state": {"method": "r²SCAN", "program": "dft", "energy_above_hull_meV_per_atom": 22, "magnetic_order": "antiferromagnetic"}, "notes_on_the_results": {"notes": ["At Eu, a coarser mesh of k-points changes the quadrupole coupling by 0.10 mm/s.", "No hyperfine field is given, since in our tests at Eu and Gd its contact part was 3 to 8 times the whole measured field.", "The remaining notes are on the crystal's structure and ground state.", "The crystal lies 22 meV per atom above another structure of this formula, a measured one (COD 9015926) in space group Pnma.", "r²SCAN puts europium's filled 4f states too high, which often closes a gap. In that functional the crystal's electrons nearly fill whole bands, so the real one may well be a semiconductor.", "Spin–orbit coupling takes the ground state's density of states at the Fermi level from 0.26 to 0.00 per eV per atom."]}, "run_times": {"this_property": ["r²SCAN single point with electric field gradients, 2 runs (18 atoms, spin-polarised): 40 s (392 k-points) and 68 s (768 k-points) on 16 vCPUs (AMD EPYC)."]}}